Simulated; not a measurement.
{"property": "core-level binding energies and their shifts (XPS)", "surface": "bare CoSi₂(111), ending in a Si–Co–Si trilayer", "species": "BH3 (borane), adsorbed whole. 1 of its H is bonded to 1 Co of the surface; its B is bonded to 1 Co and 1 Si of the surface.", "structure_from": "r²SCAN+rVV10 in our DFT code relaxed it, after a search with a learned potential. It's the lowest structure found in which the adsorbate stays whole, and its reactions, which may lead lower, weren't searched for. In that functional it lies at -1.67 eV from the clean slab and the free adsorbate.", "series": ["Core levels after adsorption of compounds of B on bare CoSi₂(111), ending in a Si–Co–Si trilayer, changing the ligands", "Core levels after adsorption of the compounds MH3 on bare CoSi₂(111), ending in a Si–Co–Si trilayer, changing the central atom M", "Core levels after adsorption of BH3 on bare silicides and aluminides, changing the compound"], "slab": "The slab was cut from the bulk crystal, with 3 Si–Co–Si trilayers. The lowest is held at the bulk's places. Here its cell has 54 Si, 27 Co, B and 3 H in all, on 1.10 nm², which makes 0.91 of the added species per nm².", "definition": "A binding energy is the energy that takes one electron out of that atom's core shell, with the other electrons relaxed and the nuclei held, as in the main line of an X-ray photoelectron spectrum (XPS). It counts from the Fermi level. For a shift from a gas, the clean face's work function is added. A shift is this line less the other, so that a positive one is a higher binding energy. Its initial-state part is the change in the depth of the shell's Kohn–Sham level without a hole, and its final-state part is the rest, which is negative where the hole is better screened. Satellites, multiplets and vibrations are left out.", "method": "Plane-wave PAW DFT in VASP 6.6.1, in r²SCAN, RPBE and PBEsol, all on that one structure, with a cutoff of 450 eV, real-space projectors, Gaussian smearing of 0.15 eV, a shifted 3×3 mesh, and the Coulomb kernel cut off across the vacuum. The PAW files are Si_GW, Co, B and H. Each energy is the difference of two self-consistent total energies, with and without the hole (ΔSCF). The hole is spherical and has no spin, and the rest of the core is frozen. The runs have no spin. The electron goes to the Fermi level. Our own classical correction, for a charge and its mirror image with the calculated dipole, takes out the repulsion of the hole's periodic images. Charges are Bader's, from critic2, and count the hole's own. They're only a rough guide to a shift, since a hole makes its atom's basin swell, and the border between two atoms of one element moves easily. So a species' gain of Bader electrons overstates what the hole draws from the slab, most of all where its atom is bonded to the surface. A bond here is a distance within about 0.4 Å of the sum of two covalent radii.", "scale": "The calculation gives only differences, so each functional is made to match one measured line of each element, which no shift depends on: B 1s at 199.98 eV in BCl3 gas (as given by Beach, 1985); Co 2p3/2 at 778.06 eV from the Fermi level in CoTe₂ (as given by Shelke et al., 2025); Si 2p3/2 at 107.1 eV in SiH4 gas (our estimate from the 107.3 eV that Ozaki et al., 2016 give for Si 2p, which we take for the doublet's centre).", "known_errors": "Our lab check was on faces of metals, clean and with atoms or small molecules. r²SCAN missed 19 measured shifts of the substrate's own top atoms by 0.07 eV on average, or 20% of their mean size (RPBE by 0.06 eV and PBEsol by 0.06 eV), and by 0.1 at most, and had the right sign in 15 of the 15 of 0.2 eV or more. It missed 34 binding energies by 0.20 eV on average, or 0.05% (RPBE by 0.26 eV and PBEsol by 0.27 eV), and by 0.7 at most. In a change of those from one species or surface to another it missed by 0.29 eV, or 23% of the changes' mean size. That met our own marks. It had no case like this one, with such a species on this sort of substrate, so these values' errors may be larger. The scale of Co is set in a metallic crystal, and carries over to other materials less well. On such scales r²SCAN's binding energies of gases were off from measurements by -0.1 to +0.1 eV for Sn, -1.2 to -0.3 eV for Ti, -1.1 to -0.3 eV for Cr, +0.3 to +0.4 eV for Fe and +0.2 to +0.9 eV for Co (at most 0.3%), and no other element was tested. A distance between such a line and another element's has that error too, and shifts between like compounds should be surer. On the molecules by which we chose the PAW files, r²SCAN's shifts differed on average from those of all-electron PySCF, whose whole core relaxes, by 0.10 eV for B (3%; 5 molecules; 0.12 eV in the final-state part alone), 0.04 eV for Co (5%; 2 molecules; 0.17 eV in the final-state part alone) and 0.18 eV for Si (7%; 6 molecules; 0.11 eV in the final-state part alone). In tests on Al, Cu or Ru, a line moved by 0.02 eV on average and 0.07 at most with the holes twice as far apart, at the same coverage (6 holes, in PBEsol); by 0.01 eV on average and 0.02 at most with a finer k-mesh (6 holes, in PBEsol); by 0.04 eV on average and 0.14 at most with a cutoff of 600 eV and exact projectors (6 holes, in r²SCAN). At the top of a tall species the holes' distance moved one by 0.11 eV. No thicker slab of a metal was tested. No shift of a surface species from a free molecule was checked against measurements, and such a one also has the error of the face's vacuum level. The lines are for this coverage, and include the field of the species in the other cells. In three PBEsol tests outside metals, a quarter of the coverage moved a line by 0.14 to 0.37 eV, or 14 to 27% of the species' change to the vacuum level. A line also depends on its structure: bonds 0.02 Å shorter moved one molecule's Hf 4f by 0.22 eV.", "substrate": {"about": "Its own lines are of a hole in a supercell of 81 atoms of the bulk crystal, at the slab's calculated lattice. The scales' crystals have lattices of their own, so even a pure metal's line can differ a little from the one that sets its scale.", "binding_energy_eV": {"Co 2p3/2": {"r²SCAN": 778.54, "RPBE": 778.61, "PBEsol": 778.59}, "Si 2p3/2": {"r²SCAN": 99.39, "RPBE": 99.5, "PBEsol": 99.58}}, "clean_face's_work_function_eV": {"r²SCAN": 5.29, "RPBE": 5.06, "PBEsol": 5.2}, "work_function_with_the_species_in_r²SCAN_eV": 5.45}, "lines": [{"line": "B 1s", "atom": "B1", "which_is": "B in BH3, bonded to 3 H, and to Si and Co of the surface", "atoms_like_it_with_itself": 1, "bond_lengths_ang": {"H": [1.2, 1.2, 1.39], "surface Si": [2.04], "surface Co": [2.29]}, "height_over_the_clean_face's_outermost_heavy_atom_ang": 1.6, "binding_energy_eV": {"r²SCAN": 187.16, "RPBE": 187.6, "PBEsol": 187.54}, "shifts": [{"from": "free BH3's B bonded to 3 H", "eV": {"r²SCAN": -5.39, "RPBE": -5.56, "PBEsol": -5.45}, "initial-state_part_in_r²SCAN_eV": -0.46, "final-state_part_in_r²SCAN_eV": -4.93}], "in_r²SCAN": {"bader_charge_without_and_with_the_hole_e": [1.09, -0.68], "species'_gain_of_bader_electrons_with_the_hole": 1.12, "correction_for_the_hole's_images_already_included_eV": -0.01}}, {"line": "Co 2p3/2", "atom": "Co2", "which_is": "surface Co bonded to H and 7 Si, and to B of the species", "atoms_like_it_with_itself": 1, "bond_lengths_ang": {"H": [1.58], "Si": "2.28 to 2.45", "species B": [2.29]}, "height_over_the_clean_face's_outermost_heavy_atom_ang": -0.4, "binding_energy_eV": {"r²SCAN": 778.47, "RPBE": 778.53, "PBEsol": 778.53}, "shifts": [{"from": "the substrate's own line", "eV": {"r²SCAN": -0.07, "RPBE": -0.08, "PBEsol": -0.07}, "initial-state_part_in_r²SCAN_eV": 0.09, "final-state_part_in_r²SCAN_eV": -0.16}], "in_r²SCAN": {"bader_charge_without_and_with_the_hole_e": [-0.75, -0.54], "correction_for_the_hole's_images_already_included_eV": 0.0}}, {"line": "Si 2p3/2", "atom": "Si3", "which_is": "surface Si bonded to 3 Co and 3 Si, and to B of the species", "atoms_like_it_with_itself": 1, "bond_lengths_ang": {"Co": [2.27, 2.27, 2.34], "Si": [2.58, 2.61, 2.61], "species B": [2.04]}, "height_over_the_clean_face's_outermost_heavy_atom_ang": 0.0, "binding_energy_eV": {"r²SCAN": 98.54, "RPBE": 98.69, "PBEsol": 98.81}, "shifts": [{"from": "the substrate's own line", "eV": {"r²SCAN": -0.84, "RPBE": -0.81, "PBEsol": -0.76}, "initial-state_part_in_r²SCAN_eV": -0.74, "final-state_part_in_r²SCAN_eV": -0.1}], "in_r²SCAN": {"bader_charge_without_and_with_the_hole_e": [0.61, -0.56], "correction_for_the_hole's_images_already_included_eV": 0.0}}], "agreement_of_the_functionals": {"shifts_whose_sign_they_agree_on": 2, "shifts_whose_sign_they_disagree_on": 0, "other_shifts_within_0.1_eV_of_zero_in_one_or_more": 1, "their_mean_span": "0.09 eV, or 4% of the shifts' mean size"}, "clean_face's_top_atoms'_binding_energies_in_r²SCAN_eV": ["Si bonded to 3 Co and 3 Si, 0.0 Å deep: 98.54", "Co bonded to 7 Si, 0.7 Å deep: 778.24", "Si bonded to 4 Co and 3 Si, 1.4 Å deep: 99.23", "Si bonded to 4 Co, 2.9 Å deep: 99.33"], "structure": {"about": "In Å, with z along the outward normal. The atoms with lines are numbered, and the rest of the species and the slab's nearest atoms follow.", "cell_ang": [[11.259, 0.0, 0.0], [-5.629, 9.75, 0.0], [0.0, 0.0, 20.0]], "atoms": ["B1 0.00 0.00 0.00", "Co2 0.90 0.51 -2.04", "Si3 -1.09 -0.64 -1.60", "H 0.46 -0.93 0.61", "H -0.57 0.87 0.60", "H 1.14 0.63 -0.48", "Co -2.92 0.48 -2.35", "Co -1.04 -2.78 -2.35", "Si 0.84 2.75 -1.62", "Si 2.81 -0.66 -1.62", "Si 2.71 1.55 -3.06", "Si -1.00 1.54 -3.03", "Si 0.84 -1.65 -3.03", "Si 0.85 0.48 -4.49", "Si -2.93 -1.70 -3.07"]}, "run_times": ["the ground state of a slab in VASP, in PBEsol and then RPBE and then r²SCAN (85 atoms): 1,168 s on 16 vCPUs (Intel Xeon).", "a core hole of a slab in VASP, in PBEsol and then RPBE and then r²SCAN, 3 runs (85 atoms): 1,235 to 1,516 s each on 16 vCPUs (AMD EPYC, Intel Xeon)."]}